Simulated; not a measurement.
{"formula": "Ba5Er8Zn4O21", "space_group": "I4/m", "property": "elastic stiffness", "method": {"name": "r²SCAN, from the stresses under strains of about 1% with the atoms relaxed, at 0 K", "program": "our DFT code", "known_error": "In our tests of r²SCAN on semiconductors and insulators without moments, the bulk modulus was typically 6% from the measured one (167 crystals), and the shear modulus 4%, mostly too high (57)."}, "notes": ["The constants are the independent ones, in Voigt's notation, with x along a and y in the plane of a and b.", "The first three moduli are a polycrystal's, as Hill's means of Reuss's and Voigt's bounds, and they give the sound speeds and the Debye temperature. The hydrostatic bulk modulus is a single crystal's, in the limit of zero pressure. The minimum conductivity is Cahill's estimate of what vibrations alone would carry in the same solid fully disordered, at high temperature, and isn't the crystal's.", "An elastically stable crystal can still have unstable vibrations.", "With 4f held in the core, any softening from those electrons' order or their response to a strain is left out. In our tests on 19 such crystals of trivalent lanthanides, eight of them elements, the bulk modulus was typically 4% from the measured one.", "The remaining notes are on the crystal's structure and ground state.", "Er is calculated as trivalent, with its 4f electrons held in the core, so their moment and levels are left out. Its PAW file is pslibrary's, regenerated with an added f projector that was set by agreement with VASP.", "The gap in r²SCAN is usually too narrow, but the 4f levels that are left out, above all Pr's and Tb's, can really lie inside a wide gap, and make the real one narrower still."], "values": {"bulk_modulus_GPa": 137, "shear_modulus_GPa": 65.2, "young_modulus_GPa": 169, "poisson_ratio": 0.3, "elastically_stable": true, "elastic_constants_GPa": {"C11": 244, "C12": 82.5, "C13": 70.8, "C33": 304, "C44": 45.4, "C66": 64.8, "C16": 7.1}, "density_g_per_cm3": 8.27, "hydrostatic_bulk_modulus_GPa": 137, "bulk_modulus_bounds_GPa": [137, 138], "shear_modulus_bounds_GPa": [61.4, 69.0], "universal_anisotropy_index": 0.62, "bulk_over_shear_modulus": 2.11, "young_moduli_along_x_y_z_GPa": [207, 207, 273], "linear_compressibilities_along_x_y_z_per_TPa": [2.61, 2.61, 2.07], "longitudinal_sound_speed_km_per_s": 5.21, "transverse_sound_speed_km_per_s": 2.81, "mean_sound_speed_km_per_s": 3.13, "debye_temperature_K": 389, "minimum_lattice_thermal_conductivity_W_per_m_K": 1.0}, "structure": {"cell": {"a": 13.642, "c": 5.661}, "sites": [["Ba", "2a", 0, 0, 0], ["Ba", "8h", 0.1398, 0.4641, 0], ["Er", "8h", 0.168, 0.7525, 0], ["Er", "8h", 0.3577, 0.5881, 0], ["Zn", "8h", 0.0405, 0.2498, 0], ["O", "2b", 0, 0, 0.5], ["O", "8h", 0.0386, 0.6294, 0], ["O", "16i", 0.0482, 0.8226, 0.2502], ["O", "16i", 0.1481, 0.2574, 0.2481]], "relaxed_in": "r²SCAN", "starting_structure": "a measured one from the Crystallography Open Database"}, "ground_state": {"method": "r²SCAN", "program": "our DFT code", "energy_above_hull_meV_per_atom": 0, "magnetic_order_without_4f_moments": "none"}, "run_times": {"this_property": ["Our DFT code, r²SCAN relaxation in a fixed cell for the elastic constants, 5 runs (38 atoms, 45 k-points): from 13 s (3 steps) to 62 s (5 steps) on 16 vCPUs (AMD EPYC), summing to 3.4 min."]}}